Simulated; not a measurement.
{"formula": "Ca2PN3", "space_group": "Cmce", "property": "Raman spectrum", "method": {"name": "harmonic modes at Γ, from force constants, Born charges and Raman tensors by perturbation theory in r²SCAN, with Placzek's formula for a powder's areas at 532 nm and 300 K, off resonance", "program": "The DFT code, with our own scripts for the modes, their symmetries and their areas", "known_error": "In our tests on 40 insulators, half of 110 measured Raman lines were met within 1.4%, and nine in ten within 7%; the line of largest area was the one that is measured strongest in 8 of 10 crystals (whose spectra we took from memory), and no efficiency was set against a measured one."}, "notes": ["Strongest means of largest area. Widths aren't calculated, and a narrow line may stand taller.", "Only a few kinds of bond are examined in naming a mode's motion, so it may also stretch others.", "The remaining notes are on the crystal's structure and ground state.", "The gap in r²SCAN is typically 20 to 30% too narrow, by our tests."], "caution": "Some of these results are doubtful; see the notes after them.", "values": {"lines_allowed_by_symmetry": 36, "strongest_line_cm-1": 449, "strongest_line_percent_of_area": 12, "strongest_line_efficiency_1e-9_per_cm_per_sr": 44, "total_efficiency_1e-9_per_cm_per_sr": 360, "lines": [{"frequency_cm-1": 116, "symmetry": "B1g", "area_percent_of_strongest": "<1", "kinetic_energy_and_motion": "Ca 52%, N 29%, P 18%"}, {"frequency_cm-1": 144, "symmetry": "B2g", "area_percent_of_strongest": 8, "kinetic_energy_and_motion": "Ca 55%, N 41%"}, {"frequency_cm-1": 145, "symmetry": "Ag", "area_percent_of_strongest": 72, "kinetic_energy_and_motion": "N 49%, P 32%, Ca 19%"}, {"frequency_cm-1": 154, "symmetry": "Ag", "area_percent_of_strongest": 30, "kinetic_energy_and_motion": "Ca 93%"}, {"frequency_cm-1": 156, "symmetry": "B1g", "area_percent_of_strongest": 7, "kinetic_energy_and_motion": "Ca 86%"}, {"frequency_cm-1": 157, "symmetry": "B3g", "area_percent_of_strongest": 49, "kinetic_energy_and_motion": "Ca 92%"}, {"frequency_cm-1": 211, "symmetry": "B2g", "area_percent_of_strongest": 2, "kinetic_energy_and_motion": "Ca 57%, N 41%"}, {"frequency_cm-1": 218, "symmetry": "B3g", "area_percent_of_strongest": 23, "kinetic_energy_and_motion": "Ca 51%, P 25%, N 24%"}, {"frequency_cm-1": 224, "symmetry": "B2g", "area_percent_of_strongest": "<1", "kinetic_energy_and_motion": "Ca 86%"}, {"frequency_cm-1": 233, "symmetry": "B1g", "area_percent_of_strongest": "<1", "kinetic_energy_and_motion": "N 54%, P 27%, Ca 20%"}, {"frequency_cm-1": 235, "symmetry": "B3g", "area_percent_of_strongest": "<1", "kinetic_energy_and_motion": "Ca 97%"}, {"frequency_cm-1": 249, "symmetry": "B3g", "area_percent_of_strongest": 15, "kinetic_energy_and_motion": "Ca 79%"}, {"frequency_cm-1": 250, "symmetry": "Ag", "area_percent_of_strongest": 71, "kinetic_energy_and_motion": "Ca 95%"}, {"frequency_cm-1": 264, "symmetry": "Ag", "area_percent_of_strongest": 4, "kinetic_energy_and_motion": "Ca 84%"}, {"frequency_cm-1": 269, "symmetry": "B1g", "area_percent_of_strongest": "<1", "kinetic_energy_and_motion": "N 58%, Ca 42%"}, {"frequency_cm-1": 297, "symmetry": "Ag", "area_percent_of_strongest": 77, "kinetic_energy_and_motion": "Ca 87%"}, {"frequency_cm-1": 319, "symmetry": "B3g", "area_percent_of_strongest": "<1", "kinetic_energy_and_motion": "Ca 55%, P 23%, N 22%"}, {"frequency_cm-1": 354, "symmetry": "B1g", "area_percent_of_strongest": 17, "kinetic_energy_and_motion": "N 99%"}, {"frequency_cm-1": 360, "symmetry": "B3g", "area_percent_of_strongest": 1, "kinetic_energy_and_motion": "N 53%, P 29%, Ca 18%"}, {"frequency_cm-1": 377, "symmetry": "Ag", "area_percent_of_strongest": 32, "kinetic_energy_and_motion": "N 78%, Ca 16%"}, {"frequency_cm-1": 382, "symmetry": "B2g", "area_percent_of_strongest": 3, "kinetic_energy_and_motion": "N 87%"}, {"frequency_cm-1": 449, "symmetry": "Ag", "area_percent_of_strongest": 100, "kinetic_energy_and_motion": "N 73%, P 25%"}, {"frequency_cm-1": 449, "symmetry": "B3g", "area_percent_of_strongest": 52, "kinetic_energy_and_motion": "N 85%"}, {"frequency_cm-1": 496, "symmetry": "B2g", "area_percent_of_strongest": "<1", "kinetic_energy_and_motion": "N 99%"}, {"frequency_cm-1": 509, "symmetry": "B1g", "area_percent_of_strongest": 8, "kinetic_energy_and_motion": "N 61%, P 39%"}, {"frequency_cm-1": 529, "symmetry": "B3g", "area_percent_of_strongest": 2, "kinetic_energy_and_motion": "N 77%, P 23%"}, {"frequency_cm-1": 606, "symmetry": "Ag", "area_percent_of_strongest": 9, "kinetic_energy_and_motion": "N 75%, P 23%"}, {"frequency_cm-1": 629, "symmetry": "B3g", "area_percent_of_strongest": "<1", "kinetic_energy_and_motion": "N 86%"}, {"frequency_cm-1": 632, "symmetry": "Ag", "area_percent_of_strongest": 96, "kinetic_energy_and_motion": "N 57%, P 41%"}, {"frequency_cm-1": 681, "symmetry": "B2g", "area_percent_of_strongest": "<1", "kinetic_energy_and_motion": "P 80%, N 19%"}, {"frequency_cm-1": 890, "symmetry": "B1g", "area_percent_of_strongest": "<1", "kinetic_energy_and_motion": "N 87%; stretches P–N"}, {"frequency_cm-1": 899, "symmetry": "B3g", "area_percent_of_strongest": 1, "kinetic_energy_and_motion": "N 79%, P 21%; stretches P–N"}, {"frequency_cm-1": 923, "symmetry": "Ag", "area_percent_of_strongest": 40, "kinetic_energy_and_motion": "N 67%, P 33%; stretches P–N"}, {"frequency_cm-1": 943, "symmetry": "B3g", "area_percent_of_strongest": 41, "kinetic_energy_and_motion": "N 66%, P 34%; stretches P–N"}, {"frequency_cm-1": 945, "symmetry": "Ag", "area_percent_of_strongest": 55, "kinetic_energy_and_motion": "N 71%, P 29%; stretches P–N"}, {"frequency_cm-1": 1106, "symmetry": "B3g", "area_percent_of_strongest": 4, "kinetic_energy_and_motion": "N 89%; stretches P–N"}], "optical_modes_by_where_symmetry_allows_them": {"Raman": "11Ag + 7B1g + 6B2g + 12B3g", "infrared": "11B1u + 10B2u + 6B3u", "neither Raman nor infrared": "6Au"}, "mean_electronic_permittivity": 4.77}, "structure": {"cell": {"a": 5.188, "b": 10.301, "c": 11.251}, "sites": [["Ca", "8f", 0, 0.0524, 0.1424], ["Ca", "8f", 0, 0.1377, 0.5741], ["P", "8f", 0, 0.2445, 0.3349], ["N", "8e", 0.25, 0.2887, 0.25], ["N", "8f", 0, 0.0888, 0.3597], ["N", "8f", 0, 0.1603, 0.9496]], "relaxed_in": "r²SCAN", "starting_structure": "a calculated one from the Materials Project"}, "ground_state": {"method": "r²SCAN", "program": "dft", "energy_above_hull_meV_per_atom": 0, "magnetic_order": "none"}, "notes_on_the_results": {"notes": ["The line at 632 cm⁻¹ is 96% as strong as the strongest, so a small error could make them change places.", "A spectrum might not resolve the strongest and the line at 448.8 cm⁻¹. As one line, they would have an efficiency of 66.9 × 10⁻⁹ per cm and steradian, but only vibrations that symmetry makes equal count as one line here.", "In the vibration at 449 cm⁻¹, with the largest move of an atom taken as 0.1 Å, the first-order changes of length include 0.00 to +0.03 Å for P–N (1.62 to 1.67 Å long, and changing most at 1.67) and −0.10 to +0.08 Å for Ca–N (2.42 to 2.62 Å long, and changing most at 2.51).", "For the three strongest lines, the sites with at least 15% of the kinetic energy are: N3 (62%) and P (25%) in the Ag line at 449 cm⁻¹; P (41%), N3 (24%), N1 (18%) and N2 (16%) in the Ag line at 632 cm⁻¹; Ca2 (84%) in the Ag line at 297 cm⁻¹. An element's sites are numbered in the structure's order.", "A separate calculation of its harmonic spectrum, by frozen waves, found no imaginary mode at its own wavevectors."]}, "run_times": {"this_property": ["r²SCAN DFPT Γ-point phonons, permittivity and Born charges with their ground state (24 atoms, 30 k-points, further k-points of its own for the field's response): 39 s on 16 vCPUs (AMD EPYC).", "r²SCAN DFPT Raman tensors and χ⁽²⁾ with their ground state (24 atoms, 18 k-points, 75-point k-mesh for the density and further k-points of its own for the field's response): 68 s on 16 vCPUs (AMD EPYC).", "Together these used 29 vCPU-minutes."]}}